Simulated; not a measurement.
{"formula": "HgSe", "space_group": "F-43m", "property": "relaxed structure and ground state", "method": {"name": "optB88-vdW", "program": "VASP 6.6.1", "in_general": "The crystal is relaxed with density functional theory in VASP, a plane-wave PAW code, using optB88-vdW, a nonlocal van der Waals functional, with spin. DFT starts from a learned potential's guess (PET-MAD or PET-OMat) where that lies near the starting structure, and from the starting structure too where the guess goes far. A few collinear magnetic orders are tried wherever a moment survives, and the relaxation keeps the starting symmetry unless such an order lowers it. All this is at 0 K, for perfectly ordered crystals, without zero-point energy, spin–orbit coupling or a Hubbard U. VASP gives the energies, forces and stresses, and our own optimiser moves the atoms and the cell, with the stress corrected for the finite cutoff."}, "values": {"volume_Å3_per_atom": 30.48, "density_g_per_cm3": 7.62, "formation_energy_eV_per_atom": -0.125, "band_gap_eV": 0.0, "magnetic_order": "none"}, "structure": {"cell": {"a": 6.247}, "sites": [["Hg", "4a", 0, 0, 0], ["Se", "4c", 0.25, 0.25, 0.25]], "relaxed_in": "optB88-vdW", "starting_structure": "a measured one from the Crystallography Open Database", "before_relaxation": {"space_group": "F-43m", "cell": {"a": 6.072}, "sites": [["Hg", "4a", 0, 0, 0], ["Se", "4c", 0.25, 0.25, 0.25]]}}, "measured": ["Measured at an unlisted temperature: a = 6.084 Å (Earley, American Mineralogist 35, 337, 1950; COD 9000047). The relaxed volume is 8.2% larger.", "The calculation began from the structure of COD 1538962 (Inorganic Materials (USSR) 25, 198, 1989)."], "notes_on_the_results": {"notes": ["Relaxed HgSe: space group F-43m, 2 atoms in the primitive cell, 30.48 Å³ per atom, 7.62 g/cm³", "Neighbours: Hg has 4 Se at 2.71 Å [HgSe₄ tetrahedron]. Se has 4 Hg at 2.71 Å.", "Formation energy: −0.125 eV per atom, from β-Hg (space group I4/mmm; optB88-vdW puts this form 26 meV per atom lower than α-Hg) and trigonal Se (space group P3_121).", "Magnetism: no moments. No lower state came from starting with parallel spins.", "Band gap (optB88-vdW): none, or under 0.05 eV, as the valence and conduction bands touch or nearly do. The density of states at the Fermi level, averaged over about 0.1 eV, is under 0.02 per eV per atom."]}, "run_times": {"this_calculation": ["VASP, optB88-vdW single point, 3 runs (2 atoms, light settings): from 10 s (4×4×4 k-mesh, spin-polarised) to 26 s (9×9×9 k-mesh, spin-polarised) on 16 vCPUs (AMD EPYC), summing to 47 s.", "The learned potential PET-OMat, finite-difference Hessian to precondition DFT's relaxation, 2 runs (2 atoms): 7 to 10 s each on 4 vCPUs (AMD EPYC).", "VASP, optB88-vdW relaxation, 2 runs (2 atoms, 3 steps): 40 s (9×9×9 k-mesh) and 55 s (12×12×12 k-mesh) on 16 vCPUs (AMD EPYC).", "VASP, optB88-vdW single point with band energies (2 atoms, 9×9×9 k-mesh, bands at 302 k-points): 29 s on 16 vCPUs (AMD EPYC).", "Together these used 47 vCPU-minutes."]}}